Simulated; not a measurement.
{"formula": "Ti2PtAuAl2", "space_group": "P-6m2", "property": "surface energy and work function", "of": {"face": "(1 0 -1 0)", "terminations": ["AuAl, with 2 Ti at 1.27 Å beneath it as cut", "PtAl, with 2 Ti at 1.27 Å beneath it as cut"]}, "method": {"name": "r²SCAN on a slab", "program": "dft", "known_error": "In our r²SCAN tests on four faces of Fe and Ni, work functions were 0.25 to 1.0 eV too low, and Fe's mean surface energy matched measurement; other magnets' are untested."}, "notes": ["The slab was started in the crystal's magnetic order, and no other was tried at the face.", "The surface stress is rough: in our test on one face of a metal, it went from 0.8 to 1.9 N/m with the mesh and the thickness.", "The moments are sizes, for each element's outermost atoms, however deep those lie. Each is within a sphere whose radius is about 0.4 of its atom's shortest bond, so a change in that bond at the face changes the value by that alone.", "The slab's two sides differ, so its energy and stress are their means, and any pair of numbers is in the order of the terminations.", "The slab is bare and stoichiometric. A learned potential (PET-OMat) chose its cut and starting positions, from which r²SCAN relaxed it, with its middle held. A reconstruction may have been missed, and no other thickness was tried.", "The values leave out spin–orbit coupling.", "The remaining notes are on the crystal's structure and ground state.", "r²SCAN can give a metal moments that are too large, or that the real one lacks, and can choose the wrong order."], "caution": "Some of these results are doubtful; see the notes after them.", "structure": {"cell": {"a": 4.394, "c": 5.697}, "sites": [["Ti", "2g", 0, 0, 0.2403], ["Pt", "1c", "1/3", "2/3", 0], ["Au", "1f", "2/3", "1/3", 0.5], ["Al", "1d", "1/3", "2/3", 0.5], ["Al", "1e", "2/3", "1/3", 0]], "relaxed_in": "r²SCAN", "starting_structure": "a calculated one from the Open Quantum Materials Database", "slab": {"atoms": 18, "thickness_A": 11.4, "surface_cell": {"a": 4.39, "b": 5.7, "gamma": 90.0}}}, "values": {"mean_surface_energy_J_per_m2": 2.11, "work_function_eV": [4.95, 4.89], "mean_tensile_surface_stress_averaged_over_directions_N_per_m": 4.1, "outer_atoms_move_out_from_slab_middle_A": [{"Au": -0.02, "Al": 0.03}, {"Pt": -0.16, "Al": 0.04}], "moment_within_spheres_of_topmost_atoms_μB": [{"Ti": 0.55}, {"Ti": 0.88}], "their_moment_within_spheres_in_the_crystal_μB": [{"Ti": 0.64}, {"Ti": 0.64}]}, "ground_state": {"method": "r²SCAN", "program": "dft", "energy_above_hull_meV_per_atom": 0, "magnetic_order": "ferromagnetic"}, "notes_on_the_results": {"notes": ["Those differ slightly, which adds to the error of any difference between the runs, and can by itself fail a check.", "The cut breaks 16.0 Ti–Al (2.88 to 2.94 Å), 8.0 Au–Al (2.54 Å), 8.0 Pt–Al (2.54 Å), 8.0 Ti–Au (2.94 Å) and 8.0 Ti–Pt (2.88 Å) bonds per nm², for the two new faces together.", "Another cut of this face gives 2.14 J/m², as the mean of its two sides."]}, "run_times": {"this_property": ["The learned potential PET-OMat, first guess at the structure, which DFT may not use (6 atoms): 11 s on 4 vCPUs (Intel Xeon).", "The learned potential PET-OMat, screening and relaxations of candidate slabs, 3 runs (at most 96 atoms): from 28 s (1 face) to 2.0 min (13 faces) on 16 vCPUs (AMD EPYC), summing to 3.1 min.", "r²SCAN relaxation in a fixed cell, 4 runs (spin-polarised, cell with vacuum): from 23 s (12 atoms, 81 k-points, 5 steps) to 4.3 min (36 atoms, 35 k-points, 6 steps) on 16 vCPUs (Intel Xeon), summing to 9.4 min.", "r²SCAN single point, 6 runs (spin-polarised): from 26 s (12 atoms, 169 k-points, cell with vacuum) to 10 min (36 atoms, 70 k-points, cell with vacuum) on 16 vCPUs (Intel Xeon), summing to 21 min.", "r²SCAN single point, 3 runs (6 atoms, spin-polarised): from 45 s (2,028 k-points) to 5.3 min (2,262 k-points) on 4 vCPUs (Intel Xeon), summing to 8.7 min.", "r²SCAN relaxation in a fixed cell (24 atoms, 45 k-points, spin-polarised, cell with vacuum, 6 steps): 13 min on 16 vCPUs (Intel Xeon).", "r²SCAN single point (30 atoms, 78 k-points, spin-polarised, cell with vacuum): 21 min on 16 vCPUs (Intel Xeon).", "Together these used 18 vCPU-hours.", "These runs were for 5 cuts of its faces together."]}}